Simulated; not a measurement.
{"property": "capture of carriers at a defect's level", "host": "4H-SiC", "formula": "SiC", "space_group": "P6_3mc", "defect": "Cl on a site of C next to a vacancy of Si", "symbol": "Cl_C–v_Si", "level": "(+1/0)", "lies_on": "the hexagonal site of C and the quasi-cubic site of Si", "series": ["Capture at the levels of Cl_C–v_Si in 4H-SiC", "Capture at the (+1/0) level of Cl_C in 4H-SiC, alone and with a neighbouring defect", "Capture at the (+1/0) level of v_Si in 4H-SiC, alone and with a neighbouring defect"], "method": "Every value is calculated by DFT, and not measured, in our plane-wave PAW DFT code. Each is under its method's name: the screened hybrid HSE06; DD-r²SCAN, which is r²SCAN with a share of 1/ε∞ = 0.151 of unscreened exact exchange; the middle-range hybrid HISS; or plain r²SCAN, whose gap is too narrow. The cell has 160 sites, on r²SCAN's lattice, with a shifted 2×2×2 k-mesh and smooth cutoffs centred on 390 eV (HSE06, DD-r²SCAN, HISS and r²SCAN). Each charge's start came from a search of many sites, shapes and spins in r²SCAN and HSE06, on an earlier build. HSE06 relaxed those starts. To find two states that a downhill path joins, one charge's structure is then given the other charge and relaxed. Each method relaxed both states at those spins, and followed each along the line through the minima, with closed shells kept unpolarised. Lower electronic states were searched for at both minima's structures, and not at the other points. The points take a looser SCF tolerance than the default, which moved a test's energy by under 0.2 meV. Where the carrier leaves its orbital on the defect, the difference of the two curves is extended as a straight line. Levels have Kumagai and Oba's correction (Phys. Rev. B 89, 195205), and count from that method's own band edges. The ions beyond the cell are added, as a second vibration that a point charge displaces, to the relaxation energies, Huang–Rhys factors, light, barriers and cross-sections. Cross-sections follow Alkauskas, Yan and Van de Walle (Phys. Rev. B 90, 075202), on each method's anharmonic curves. All take HSE06's electron–phonon coupling with the bands within 26 meV of the edge, uncorrected for the cell's charge, and a point charge's Sommerfeld factor at HSE06's harmonic mean mass. That analysis is by our own code. There is no spin–orbit coupling, dispersion term, vibrational entropy or narrowing of the gap by vibrations.", "lab_check": {"result": "This kind missed most of the marks that were set before it was compared with measurements. Only its levels passed. The figures are HSE06's, mostly for Si, Ge and GaN, and no gate oxide or silicon nitride was checked.", "levels": "Passed in HSE06 and DD-r²SCAN, and missed in the other two. 55 of 57 were found, and missed by 0.13 eV on average (10% of the gap), and by up to 0.67. DD-r²SCAN's missed by 0.13, HISS's by 0.18 and r²SCAN's by 0.28. Differences within a host missed by 0.14 eV, which is 90% of their mean size, though those over 0.2 eV had the right sign in 93% of pairs. The only three in oxides (Ga₂O₃ and ZnO) were all about 0.4 eV too shallow (34 to 71% of their depth). HSE06's gaps of GaN and AlN are 8% too narrow, and the other hybrids' 5 to 16% too wide. Oxides' gaps may be further off.", "relaxation_energies": "Missed. 20 were too large by 0.17 eV on average (53% of the measured mean), as an offset and not a factor, and the other hybrids' were larger still. In GaN about 0.07 eV of that comes from how the measured ones are defined. Changes within a host were good to 28%, and those over 0.1 eV had the right sign in 96% of pairs. Ten phonon energies were 37% too low, largely as they leave out the ions beyond the cell.", "light": "Missed. All 16 energies were too low, by 0.45 eV on average (17%; DD-r²SCAN's missed by 12% and HISS's by 11%) and by up to 1.3 in ZnO, though changes over 0.2 eV within a host all had the right sign. Ten widths in GaN were within 11% on average, but their order was unreliable.", "cross_sections": "Missed badly. 30 of 44 got a value. The 16 that release under three times their relaxation energy were off by a median factor of 10, and by up to 10⁵. The other 14 were off by a median factor of about 6,000, and by up to 10¹⁰ or more, nearly all too low, as were all 7 at attractive centres.", "barriers": "Missed. The cross-sections' own had a value for only 11, which missed by 0.02 eV on average, or as much as their size. Of the 16 classical barriers on the curves, 8 were under 0.1 eV, and the rest were 0.12 to 2.3 eV. So a high barrier or a small cross-section here doesn't show that the real capture is slow."}, "known_error": "A random sample, of 69 levels of 25 defects, was repeated in HSE06 in a cell about twice as large, at one k-point. In gaps over 2 eV the levels moved by 0.3% of the gap on average, the relaxation energies by 1.5% of their mean and the barriers by 5% of theirs. In narrower gaps those were 1.3%, 7% and 27%, the last mostly in a few cases. Cross-sections typically moved under twofold, but at worst by over 10⁵ (in Ge). By the later, fuller set of those repeats, about one in nine distances between the minima, and one in seven Huang–Rhys factors, moved by 10% or more. Searching 26 crossings in all coordinates changed their barriers by about 20% of their mean, and lowered 5 by over 0.1 eV. In a small cell, VASP's HSE06 repeated 172 sums of the two relaxation energies to 0.3% of their mean in the wider gaps, and to 0.5% in the narrower. In one more it ended in another electronic state, and was 55% higher. A barrier that rests on an extended curve is rough. Searching 61 defects again, with three times the random moves, found a lower state at 7 of their 183 stable charges (4%).", "definitions": "Q is the mass-weighted distance along the straight line from the higher charge's minimum (x = 0) to the lower's (x = 1). A charge's relaxation energy is its energy at the other's structure above its own minimum. Its phonon energy is from the cell's curvature along Q about that minimum, and its Huang–Rhys factor counts the phonons in its relaxation. A barrier on the curves is the least classical energy at which the two states meet, with the carrier at its band's edge. Tunnelling or a crossing off the line can make a real activation energy far lower, and a repulsive centre's field adds to it. Marcus's is (released − λ)²/4λ, for the mean relaxation energy λ, where the two are within twofold. A capture is inverted if it releases more than the final charge's relaxation energy. Light's energies are vertical ones, between the level and that band's edge. They're given where they lie in the gap and both charges keep the carrier on the defect, and don't show that it glows. A width is at half height, for a Gaussian. It takes one vibration along the line for all those in the cell, and so is narrower than they would give wherever soft and stiff ones both take part. A cross-section is for direct capture by many phonons alone, into one final structure, and is the coefficient over √(3kT/m), with the density-of-states mass. It leaves out capture through excited or hydrogen-like states, other vibrations, Auger capture and light, so a real one can be far larger. The carrier is taken to be in its band, though many oxides trap holes by themselves. A host's atom between the sites, with an empty site beside it, has sometimes just swung aside by about 1 Å, with its bonds whole. A small v is a vacancy.", "notes_with_values_in_HSE06_unless_they_name_another_method": ["Some of these results are doubtful; see the notes after them."], "band_gap_eV": {"HSE06": 3.14, "DD-r²SCAN": 3.5, "HISS": 3.68, "r²SCAN": 2.61}, "level_above_valence_band_eV": {"HSE06": 1.49, "DD-r²SCAN": 1.66, "HISS": 1.84, "r²SCAN": 1.15}, "distance_between_the_minima_u½Å": {"HSE06": 0.83, "DD-r²SCAN": 0.81, "HISS": 0.85, "r²SCAN": 0.76}, "longest_move_of_an_atom_Å": {"HSE06": 0.06, "DD-r²SCAN": 0.07, "HISS": 0.08, "r²SCAN": 0.05}, "part_of_each_relaxation_energy_from_ions_beyond_the_cell_eV": 0.09, "states": [{"charge": 1, "net_spin_μB": 2, "structure_in_HSE06": "One Cl lies on a 4-fold site of C, with 3 Si at 2.26 to 2.27 Å. A 4-fold site of Si is empty, 1.66 Å from the Cl.", "relaxation_energy_eV": {"HSE06": 0.33, "DD-r²SCAN": 0.35, "HISS": 0.42, "r²SCAN": 0.28}, "phonon_energy_meV": {"HSE06": 51, "DD-r²SCAN": 58, "HISS": 63, "r²SCAN": 51}, "Huang_Rhys_factor": {"HSE06": 5.3, "DD-r²SCAN": 5.1, "HISS": 6.0, "r²SCAN": 4.5}}, {"charge": 0, "net_spin_μB": 1, "structure_in_HSE06": "One Cl lies on a 4-fold site of C, with 3 Si at 2.25 to 2.28 Å. A 4-fold site of Si is empty, 1.60 Å from the Cl.", "relaxation_energy_eV": {"HSE06": 0.33, "DD-r²SCAN": 0.35, "HISS": 0.44, "r²SCAN": 0.27}, "phonon_energy_meV": {"HSE06": 58, "DD-r²SCAN": 61, "HISS": 66, "r²SCAN": 55}, "Huang_Rhys_factor": {"HSE06": 4.9, "DD-r²SCAN": 5.0, "HISS": 6.1, "r²SCAN": 4.1}}], "electron_capture": {"reaction": "Cl_C–v_Si(+1) + e⁻ → Cl_C–v_Si(0)", "centre": "attractive", "energy_released_eV": {"HSE06": 1.65, "DD-r²SCAN": 1.85, "HISS": 1.84, "r²SCAN": 1.46}, "barrier_rests_on_an_extended_curve_in": "HSE06, DD-r²SCAN, HISS and r²SCAN", "barrier_on_the_curves_eV": {"HSE06": "1.1 to 2.0, by where the extension begins"}, "Marcus's_barrier_eV": {"HSE06": 1.34, "DD-r²SCAN": 1.61, "HISS": 1.14, "r²SCAN": 1.25}, "emitted_light_eV": {"HSE06": 1.32, "DD-r²SCAN": 1.49, "HISS": 1.4, "r²SCAN": 1.19}, "its_width_at_0_K_eV": {"DD-r²SCAN": 0.34, "HISS": 0.42, "r²SCAN": 0.31}, "absorbed_light_that_frees_the_carrier_eV": {"HSE06": 1.97, "DD-r²SCAN": 2.19, "HISS": 2.26, "r²SCAN": 1.74}, "doubts_on_the_cross_section": "An attractive centre often captures much faster through its hydrogen-like states.", "direct_multiphonon_cross_section_at_300_K_cm²": {"DD-r²SCAN": 3.2e-24, "HISS": 8.7e-22, "r²SCAN": 5.3e-22}, "its_range_among_the_hybrids_in_decades": 2.4, "in_HSE06": {"coupling_eV_per_u½Å": 0.011, "coupling_taken_at": "Cl_C–v_Si(0)", "Sommerfeld_factor_at_300_K": 9.5}}, "hole_capture": {"reaction": "Cl_C–v_Si(0) + h⁺ → Cl_C–v_Si(+1)", "centre": "neutral", "energy_released_eV": {"HSE06": 1.49, "DD-r²SCAN": 1.66, "HISS": 1.84, "r²SCAN": 1.15}, "barrier_rests_on_an_extended_curve_in": "DD-r²SCAN and HISS", "Marcus's_barrier_eV": {"HSE06": 1.04, "DD-r²SCAN": 1.23, "HISS": 1.15, "r²SCAN": 0.68}, "emitted_light_eV": {"HSE06": 1.17, "DD-r²SCAN": 1.31, "HISS": 1.42, "r²SCAN": 0.86}, "its_width_at_0_K_eV": {"HSE06": 0.36, "DD-r²SCAN": 0.36, "HISS": 0.39, "r²SCAN": 0.34}, "absorbed_light_that_frees_the_carrier_eV": {"HSE06": 1.82, "DD-r²SCAN": 2.01, "HISS": 2.28, "r²SCAN": 1.42}, "doubts_on_the_cross_section": "In HSE06 the capture releases over three times its relaxation energy, where one vibration gives far too little, and other routes usually take over.", "direct_multiphonon_cross_section_at_300_K_cm²": {"HSE06": 2.2e-21, "DD-r²SCAN": 3.1e-23, "HISS": 1.2e-22, "r²SCAN": 1.9e-19}, "its_range_among_the_hybrids_in_decades": 1.9, "in_HSE06": {"coupling_eV_per_u½Å": 0.033, "coupling_taken_at": "Cl_C–v_Si(0)", "Sommerfeld_factor_at_300_K": 1.0, "coefficient_at_300_K_cm³_per_s": 2e-14, "cross_section_cm²": {"150 K": 1.6e-21, "450 K": 4.8e-21}, "its_activation_energy_near_300_K_eV": 0.03}}, "agreement_between_methods": {"the_level_lies": {"in the gap's lower half": "HSE06, DD-r²SCAN and r²SCAN", "in the gap's upper half": "HISS"}, "the_lower_barrier_on_the_curves_is": {"the electron's": "DD-r²SCAN and HISS", "the hole's": "r²SCAN"}, "the_electron's_capture_is": {"inverted": "HSE06, DD-r²SCAN, HISS and r²SCAN"}, "the_hole's_capture_is": {"inverted": "HSE06, DD-r²SCAN, HISS and r²SCAN"}, "range_of_λ_among_the_hybrids_as_percent_of_its_mean": 29}, "atoms_in_HSE06": {"orbital_that_takes_the_carrier": "By Löwdin's projections at x = 0.5 and one k-point, which can make like atoms differ, it has 36% on C2 (mostly p) and 31% on C1 (mostly p), and 5% on the half of the atoms that is furthest from the defect.", "bonds_and_near_distances_that_change_most_Å_from_+1_to_0": ["C1–Cl1 3.029 → 2.969", "C2–Cl1 3.044 → 2.986", "Si8–C2 1.841 → 1.784", "Si5–C1 1.828 → 1.786", "Si6–C2 1.832 → 1.793", "C3–C1 3.337 → 3.374", "Si4–C2 1.832 → 1.797", "Si7–C1 1.829 → 1.797", "C4–Si8 1.902 → 1.930"], "shortest_distances_between_a_vacancy's_neighbours_Å": ["C–Cl 3.03 → 2.97 (3.08 in the perfect crystal)", "C–Cl 3.04 → 2.99 (3.08 in the perfect crystal)", "C–Cl 3.05 → 3.03 (3.08 in the perfect crystal)", "C–C 3.34 → 3.35 (3.08 in the perfect crystal)", "C–C 3.34 → 3.37 (3.08 in the perfect crystal)", "C–C 3.36 → 3.38 (3.08 in the perfect crystal)"], "columns": "atom | place at x = 0, in Å from the defect's middle | move to x = 1, in Å | moments at x = 0 and 1, in μB | Bader charges likewise", "nearest_atoms": ["Cl1 | 0.68 0.39 -0.28 | -0.05 -0.02 0.02 | 0.03 0.02 | -0.86 -0.87", "C1 | -0.68 -0.39 2.31 | 0.01 0.02 -0.01 | 0.35 0.03 | -2.47 -2.74", "C3 | -2.36 0.58 -0.40 | -0.03 0.02 -0.03 | 0.45 0.54 | -2.37 -2.28", "Si1 | 0.85 2.55 0.38 | 0.00 -0.03 0.00 | 0.00 0.00 | 2.84 2.84", "Si2 | 2.63 -0.54 0.39 | -0.02 -0.01 0.00 | 0.00 0.00 | 2.84 2.83", "Si3 | 0.85 0.49 -2.54 | -0.01 -0.01 0.02 | 0.01 0.00 | 2.83 2.82", "C4 | -0.70 -0.40 -2.90 | 0.00 -0.01 -0.01 | 0.02 0.01 | -2.85 -2.85", "Si4 | -2.22 -3.05 0.28 | 0.05 0.02 -0.03 | 0.03 0.00 | 2.88 2.88", "Si5 | -0.70 1.37 2.80 | 0.01 -0.03 0.02 | 0.03 0.00 | 2.87 2.87", "Si6 | 0.85 -3.06 0.29 | -0.04 0.01 -0.03 | 0.04 0.01 | 2.88 2.87", "Si7 | 0.84 -1.29 2.80 | -0.03 0.02 0.00 | 0.03 0.01 | 2.87 2.87", "Si8 | -0.68 -2.19 -2.24 | 0.00 -0.02 0.03 | 0.05 0.01 | 2.87 2.87"]}, "curves_in_HSE06": {"columns": "x | Q in u½Å | the cell's energy in eV above its own minimum, of Cl_C–v_Si(+1) | of Cl_C–v_Si(0). Brackets mark a point that the curve leaves out, as one charge's electrons are changing their state there or before it, and a dash one that wasn't obtained.", "points": ["-3.53 | -2.94 | 2.599 | –", "-2.62 | -2.18 | 1.413 | –", "-1.72 | -1.43 | 0.599 | (1.238)", "-0.79 | -0.65 | 0.128 | (0.526)", "0.00 | 0.00 | 0.000 | (0.239)", "0.25 | 0.21 | 0.014 | 0.144", "0.50 | 0.42 | 0.057 | 0.066", "0.75 | 0.62 | 0.131 | 0.017", "1.00 | 0.83 | 0.237 | 0.000", "1.72 | 1.43 | 0.735 | 0.150", "2.44 | 2.03 | 1.522 | 0.612", "3.15 | 2.62 | 2.612 | 1.410", "3.89 | 3.23 | 4.059 | 2.610"]}, "host_crystal": {"primitive_cell_Å": ["3.0779 0.0000 0.0000", "-1.5390 2.6655 0.0000", "0.0000 0.0000 10.0772"], "supercell_matrix": [[0, 4, 0], [2, -1, -1], [-5, -2, 0]], "nearest_image_Å": 12.3, "means_over_directions_in_r²SCAN": {"optical_permittivity": 6.64, "static_permittivity": 10.0, "mean_longitudinal_optical_phonon_meV": 121}, "masses_of_one_band_and_valley_in_HSE06": {"electron": {"density_of_states": 0.35, "harmonic_mean": 0.34}, "hole": {"density_of_states": 1.6, "harmonic_mean": 0.68}}}, "notes_on_the_results": {"notes_with_values_in_HSE06_unless_they_name_another_method": ["In the search for starts Cl_C–v_Si(+1) had another spin within 0.1 eV, so its spin is undecided.", "When the lowest Cl_C–v_Si(+1) was given an electron, it relaxed to a state 0.09 eV above the lowest Cl_C–v_Si(0), which lies on the hexagonal site of C and the quasi-cubic site of Si.", "In HSE06 the range of the electron's barrier includes an extension from a point at which two orbitals seem to mix, which tends to be too high.", "In HSE06 the carrier changes its orbital on the defect between the minima. The curves keep to one orbital, so barriers beyond that change are less sure."]}, "run_times": ["HSE06 relaxation and search for lower electronic states in our DFT code, 4 runs (159 atoms): 23 to 33 s each on one H100.", "HSE06 in our DFT code: both charges' relaxations, the points of both curves, and the searches for lower electronic states (159 atoms): 197 s on one H100.", "HSE06 relaxation of the perfect supercell, and band edges in the primitive cell, in our DFT code (160 atoms): 12 s on one H200.", "HSE06 electron–phonon couplings with the band edges in our DFT code (159 atoms): 130 s on one H100.", "DD-r²SCAN in our DFT code: both charges' relaxations, the points of both curves, and the searches for lower electronic states (159 atoms): 249 s on one H100.", "DD-r²SCAN relaxation of the perfect supercell, and band edges in the primitive cell, in our DFT code (160 atoms): 15 s on one H100.", "HISS in our DFT code: both charges' relaxations, the points of both curves, and the searches for lower electronic states (159 atoms): 219 s on one H100.", "HISS relaxation of the perfect supercell, and band edges in the primitive cell, in our DFT code (160 atoms): 33 s on one H200.", "r²SCAN in our DFT code: both charges' relaxations, the points of both curves, and the searches for lower electronic states (159 atoms): 1,093 s on 32 vCPUs (AMD EPYC 9755).", "r²SCAN relaxation of the perfect supercell, and band edges in the primitive cell, in our DFT code (160 atoms): 17 s on 32 vCPUs (AMD EPYC)."]}